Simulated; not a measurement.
{"formula": "Ag2CdSnSeS3", "space_group": "Cm", "property": "point defect", "of": {"defect": "Sb on Sn's site"}, "method": {"name": "HSE06 supercell at one k-point, with the atoms held where r²SCAN+rVV10 left them after a search in PBEsol, and corrected for its size", "program": "VASP 6.6.1, with our DFT code for the band gap and the permittivities, our DFT code for the step to the valence-band top, and pydefect 0.10.1 for the correction", "known_error": "Twenty donors' levels were 0.13 eV from measured ones on average, but the eight deeper than 0.1 eV were 0.3 off and the worst 1.2. Any check of this hybrid's levels against measurement, here or in the notes, used r²SCAN's step from the supercell's highest filled level to the valence-band top. None was repeated with the hybrid's own step, which is used here. That step is calculated in our DFT code, and is taken to be the same in VASP."}, "notes": ["Charges from +1 to −1 were calculated, in a supercell of 48 atoms whose images lie 10.9 Å apart. There, at one mean-value k-point, away from Γ, VASP relaxed nine defect structures with PBEsol, and then, with r²SCAN+rVV10, the best at each charge that the defect held. A relaxation stops, often at its first step in the second functional, once it is predicted to gain under 4 meV more in the first or 8 meV in the second, and that gain is counted. One that runs out of steps may have up to 50 meV left. The size correction (after Kumagai and Oba) uses a static permittivity of 9.0 to 10.1 by axis, from our DFT code's perturbation theory with r²SCAN. That functional gives this crystal a direct gap of only 0.52 eV, so the permittivity is a rough one, from a coarse k-mesh that avoids the points of high symmetry.", "Only the nearest neighbours are listed, so longer bonds may be left out.", "The remaining notes are on the crystal's structure and ground state.", "r²SCAN+rVV10 puts Cu's and Ag's filled d levels too high, so such a compound's gap is typically 0.6 to 1.1 eV too narrow, and can close."], "caution": "Some of these results are doubtful; see the notes after them.", "values": {"host_band_gap_eV": 1.13, "stable_charges": [1, 0], "transition_levels": [{"charges": "+1/0", "above_valence_band_eV": 0.93, "below_conduction_band_eV": 0.2}]}, "structure": {"cell": {"a": 8.214, "b": 8.092, "c": 7.252, "beta": 124.16}, "sites": [["Ag", "4b", 0, 0.2295, 0], ["Cd", "2a", 0.4849, 0, 0.481], ["Sn", "2a", 0.9853, 0, 0.4856], ["Se", "2a", 0.3576, 0, 0.7452], ["S", "2a", 0.8603, 0, 0.7182], ["S", "4b", 0.3681, 0.261, 0.2417]], "relaxed_in": "r²SCAN+rVV10", "starting_structure": "a calculated one from the Open Quantum Materials Database"}, "ground_state": {"method": "r²SCAN+rVV10", "program": "our DFT code", "energy_above_hull_meV_per_atom": 23, "magnetic_order": "none"}, "notes_on_the_results": {"notes": ["VASP then ran HSE06 on three of the defect's structures and on the perfect cell, with the atoms held. Those are the states that were stable in r²SCAN or might become so, and the hybrid hasn't tested any other charge. The valence-band top is the perfect cell's highest level, moved by HSE06's own step from its k-point to the true top, and the gap of 1.1 eV is HSE06's by our DFT code. These values leave out spin–orbit coupling, which hardly changes the ground state's gap. The step from the perfect cell's highest filled level to the valence-band top is 0.20 eV, by two HSE06 runs in our DFT code on r²SCAN+rVV10's structures: the perfect supercell at its one k-point, and the crystal's own cell on a k-mesh. Having only one k-point shifts that level, usually downwards through the exact exchange, and counting the step from it cancels that error.", "As the Fermi level rises through the gap, the defect's charge goes from +1 to 0. (+1/0) lies 0.93 eV above the valence-band top and 0.20 eV below the conduction-band bottom. No negative state was found to be stable in the gap (though the crossing (0/−1) lies only 0.19 eV inside the conduction band).", "Counting from the valence-band top, the study from r²SCAN+rVV10's energies, in the same gap, has (+1/0) at 0.81 eV.", "At a charge of +1, it has 3 S at 2.41 Å and 1 Se at 2.53 Å, where Sn had 3 S at 2.42 Å and 1 Se at 2.54 Å. At a charge of 0, with one unpaired electron and 84% of the atoms' spin on one Se, three S and one Sb, it has 3 S at 2.50 Å and 1 Se at 2.63 Å, where Sn had 3 S at 2.42 Å and 1 Se at 2.54 Å.", "Not every starting structure settled in the search for a distortion that traps an electron at a charge of +1, so a lower state at a charge of 0 may have been missed."]}, "run_times": {"this_property": ["Our DFT code, r²SCAN single point, 2 runs (8 atoms): 11 s (60 k-points) and 22 s (180 k-points) on 4 vCPUs (AMD EPYC).", "Our DFT code, r²SCAN single point with band energies (8 atoms, 128 k-points, bands at 172 k-points): 14 s on 16 vCPUs (AMD EPYC).", "Our DFT code, r²SCAN single point with band energies, 2 runs (8 atoms): 13 s (100 k-points, bands at 4 k-points) and 18 s (128 k-points, bands at 5 k-points) on 4 vCPUs (AMD EPYC).", "Our DFT code, HSE06 single point with band energies (8 atoms, 75 k-points, bands at 1 k-point): 82 s on 16 vCPUs (AMD EPYC).", "Our DFT code, r²SCAN DFPT permittivity and Born charges with their ground state (8 atoms, 45 k-points): 95 s on 16 vCPUs (AMD EPYC).", "Our DFT code, r²SCAN DFPT Γ-point phonons with their ground state (8 atoms, 45 k-points): 7.3 min on 16 vCPUs (AMD EPYC).", "pydefect, finite-size charge corrections, 10 runs: 2 s each on 4 vCPUs, summing to 20 s.", "Our DFT code, HSE06 single point of the perfect supercell for the step to the valence-band top (48 atoms, 1 k-point): 32 s on 16 vCPUs (Intel Xeon).", "Our DFT code, HSE06 single point with band edges for the step to the valence-band top (8 atoms, 125 k-points): 37 s on 16 vCPUs (Intel Xeon).", "Its runs, timed or not, include those on the perfect crystal, and the semilocal search for the defect's structures."]}}